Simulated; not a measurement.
{"formula": "FePt4", "space_group": "C2", "property": "orbital make-up of the electronic states", "method": {"name": "r²SCAN, with Löwdin's projections of the states", "program": "our DFT code", "known_error": "In our tests on 61 crystals, our DFT code and VASP agreed within 0.05 eV on a centre and 1 point on a share nine times in ten, but another choice of orbitals often changes a share by 10 to 60% of itself, and typically moves a centre by 0.1 eV, or by 0.3 for an early metal's d and 0.7 for a metal's p."}, "notes": ["Our DFT code projects the states on free atoms' orbitals, made orthogonal by Löwdin's method, and our own script averages over energy, so counts and shares are approximate.", "A shell's centre is the mean energy of the middle 80% of its filled states, over all its element's atoms, and its marks are the means around their 10% and 90% points. Its count includes its share of the bonds, so a formally empty shell has one too.", "Energies are from the Fermi level, and states are counted down to −12 eV. A shell may have gaps between its marks, so its centre is a mean and needn't be a level. Weight in a distant band can pull a mark far out, and the centre too.", "Densities of states are of both spins, and are converged to about 5%, except beside narrow peaks and in dips. Those at the Fermi level are averaged over about 0.1 eV, so beside a steep edge they take in its tail.", "The rest of the states lies in shells that aren't named, such as most elements' outer s, or in no orbital, as between the atoms. Most metals' empty p shells aren't projected on, so their neighbours' counts and shares take in part of that weight.", "These states are calculated without spin–orbit coupling, which would split Pt 5d.", "The remaining notes are on the crystal's structure and ground state.", "Another structure of this formula, one from Alexandria in space group I4/m, lies 24 meV per atom below the crystal.", "r²SCAN puts the magnetic metals Cr, Fe and Co too low in energy beside many of their compounds, so one that has been made can seem unstable, most of all where that element is among its competing phases.", "r²SCAN can give a metal moments that are too large, or that the real one lacks, and can choose the wrong order."], "structure": {"cell": {"a": 9.508, "b": 4.744, "c": 7.138, "beta": 112.22}, "sites": [["Fe", "4c", 0.105, 0, 0.2124], ["Pt", "2a", 0, 0.5288, 0], ["Pt", "2b", 0, 0.1572, 0.5], ["Pt", "4c", 0.1017, 0.6555, 0.7004], ["Pt", "4c", 0.1881, 0.1546, 0.9076], ["Pt", "4c", 0.2001, 0.5031, 0.3947]], "relaxed_in": "r²SCAN", "starting_structure": "a calculated one from the Alexandria database"}, "values": {"filled_shells": {"Fe 3d": {"electrons_per_atom": 6.4, "centre_eV": -3.89, "lower_mark_eV": -5.9, "upper_mark_eV": -1.1}, "Pt 5d": {"electrons_per_atom": 9.0, "centre_eV": -3.51, "lower_mark_eV": -6.2, "upper_mark_eV": -0.8}}, "states_at_the_fermi_level_per_eV_per_atom": 0.61, "mean_states_per_eV_per_atom_in_ranges_from_the_fermi_level": {"−1.5 to 0 eV": 1.08, "−0.3 to 0 eV": 0.83, "0 to 0.3 eV": 0.61, "0 to 1.5 eV": 0.83}, "shares_at_the_fermi_level_percent": {"Pt 5d": 72, "Fe 3d": 15, "the rest": 13}, "states_at_the_fermi_level_per_eV_per_atom_of_its_element": {"Fe 3d": 0.46, "Pt 5d": 0.55}}, "ground_state": {"method": "r²SCAN", "program": "our DFT code", "energy_above_hull_meV_per_atom": 89, "magnetic_order": "ferromagnetic"}, "notes_on_the_results": {"notes": ["Within 1.5 eV of the Fermi level the density of states, per eV and atom and averaged over about 0.1 eV, is highest (1.34) at −0.60 eV. Within 1.5 eV of the Fermi level it is lowest (0.47) at the upper end of that range."]}, "run_times": {"this_property": ["Our DFT code, r²SCAN single point with density of states (10 atoms, 486 k-points, 2,560-point k-mesh for the density of states, spin-polarised): 3.8 min on 16 vCPUs (AMD EPYC)."]}}